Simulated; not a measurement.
{"formula": "CsMnAmSe3", "space_group": "Cmcm", "property": "orbital make-up of the electronic states", "method": {"name": "r²SCAN+rVV10, with Löwdin's projections of the states", "program": "our DFT code", "known_error": "In our tests on 61 crystals, our DFT code and VASP agreed within 0.05 eV on a centre and 1 point on a share nine times in ten, but another choice of orbitals often changes a share by 10 to 60% of itself, and typically moves a centre by 0.1 eV, or by 0.3 for an early metal's d and 0.7 for a metal's p."}, "notes": ["Our DFT code projects the states on free atoms' orbitals, made orthogonal by Löwdin's method, and our own script averages over energy, so counts and shares are approximate.", "A shell's centre is the mean energy of the middle 80% of its filled states, over all its element's atoms, and its marks are the means around their 10% and 90% points. Its count includes its share of the bonds, so a formally empty shell has one too.", "Energies are from the valence-band top, and states are counted down to −12 eV, or −17 for Cs 5p, Am 6d and Se 4p. A shell may have gaps between its marks, so its centre is a mean and needn't be a level. Weight in a distant band can pull a mark far out, and the centre too.", "In reality the 5f states of Am are much changed by spin–orbit coupling and by correlation, which are left out, so their figures are only a rough guide.", "The shares of the highest filled and the lowest empty state are means over any states that are degenerate with them. Those within 0.3 eV can differ, since a flatter band nearby can outweigh that state.", "The rest of the states lies in shells that aren't named, such as most elements' outer s, or in no orbital, as between the atoms. Most metals' empty p shells aren't projected on, so their neighbours' counts and shares take in part of that weight.", "The empty d shell of Cs isn't projected on, so the other atoms' shares take in part of that weight.", "The d shell of Am is wide enough to take in part of the neighbours' states, so its weight in the filled states can be too high.", "These states are calculated without spin–orbit coupling, which would split Cs 5p and Se 4p.", "The remaining notes are on the crystal's structure and ground state.", "Nearly all the compounds of Am from which the hull is built are copies of like elements' compounds, so a missing competing phase is likelier than usual.", "A partly filled 5f shell has several states in r²SCAN, and a calculation can end in one that is up to 0.1 eV per atom above the lowest, with another gap and another ranking of the magnetic orders. In our tests against measurement, r²SCAN bound trivalent americium too weakly, by about 0.8 eV for each Am atom, and tetravalent by 0.4. So it can make americium divalent where it really isn't.", "The ground state's moments on americium are the spins alone, without the orbital moments that spin–orbit coupling brings. In trivalent americium, the usual kind, the orbital moment cancels the spin, so americium may really have no moment.", "r²SCAN puts the filled 5f levels of americium too high and the empty ones too low, so the real gap may be much wider than r²SCAN's.", "r²SCAN+rVV10 can choose the wrong magnetic order, or give one to a crystal that really has none."], "caution": "The crystal's structure or ground state is in some doubt; see the notes after the results.", "structure": {"cell": {"a": 4.289, "b": 15.556, "c": 11.255}, "sites": [["Cs", "4c", 0, 0.2604, 0.25], ["Mn", "4c", 0, 0.5387, 0.25], ["Am", "4a", 0, 0, 0], ["Se", "4c", 0, 0.9471, 0.25], ["Se", "8f", 0, 0.3798, 0.5605]], "relaxed_in": "r²SCAN+rVV10", "starting_structure": "a guess, made by putting other elements into another crystal's structure, with its cell estimated from like compounds, by learned potentials and a fit to DFT's volumes"}, "values": {"filled_shells": {"Cs 5p": {"electrons_per_atom": 6.0, "centre_eV": -8.51, "lower_mark_eV": -8.8, "upper_mark_eV": -8.4}, "Mn 3d": {"electrons_per_atom": 5.3, "centre_eV": -3.02, "lower_mark_eV": -4.0, "upper_mark_eV": -1.2}, "Am 6d": {"electrons_per_atom": 2.1, "centre_eV": null, "lower_mark_eV": null, "upper_mark_eV": -1.5}, "Am 5f": {"electrons_per_atom": 6.4, "centre_eV": -0.85, "lower_mark_eV": -1.9, "upper_mark_eV": -0.3}, "Se 4p": {"electrons_per_atom": 4.8, "centre_eV": -2.42, "lower_mark_eV": -4.0, "upper_mark_eV": -1.0}}, "shares_within_0.3_eV_of_the_valence_band_top_percent": {"Am 5f": 66, "Se 4p": 25, "Mn 3d": 5, "Am 6d": 2, "the rest": 2}, "shares_within_0.3_eV_of_the_conduction_band_bottom_percent": {"Am 5f": 65, "Se 4p": 28, "Mn 3d": 3, "Am 6d": 1, "the rest": 2}, "shares_of_the_highest_filled_state_percent": {"Am 5f": 56, "Se 4p": 37, "Mn 3d": 6, "the rest": 2}, "shares_of_the_lowest_empty_state_percent": {"Am 5f": 69, "Se 4p": 25, "Mn 3d": 2, "Am 6d": 2, "the rest": 2}}, "ground_state": {"method": "r²SCAN+rVV10", "program": "our DFT code", "energy_above_hull_meV_per_atom": 19, "magnetic_order": "antiferromagnetic"}, "notes_on_the_results": {"notes": ["Part of Am 6d lies far down, among the s bands, which pull its lower mark down to −12.6 eV, and can pull its centre too, which comes out at −4.45 eV, so neither is given as a value.", "The highest energy at which Cs 5p holds most of the states is −8.26 eV, and the next band begins 3.50 eV above that.", "The remaining notes are on the crystal's structure and ground state.", "In its magnetic order, a distortion strains the crystal by up to 0.3% and shifts atoms by up to 0.04 Å, which is averaged out in the structure that is given.", "The ground state's band edges weren't searched for again with spin–orbit coupling, so its gap with that may be too wide."]}, "run_times": {"this_property": ["Our DFT code, r²SCAN+rVV10 single point with density of states (24 atoms, 48 k-points, 245-point k-mesh for the density of states, spin-polarised): 3.0 min on 16 vCPUs (AMD EPYC)."]}}